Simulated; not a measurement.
{"formula": "BiRuS", "space_group": "P2_1/c", "property": "infrared spectrum", "method": {"name": "r²SCAN, from the harmonic vibrations at Γ and the Born charges", "program": "dft", "known_error": "In our tests of r²SCAN on 200 measured infrared and Raman lines of 41 crystals, half of the frequencies were within 1.6% and nine in ten within 7%, soft ones worst, but no intensity was compared with a measurement."}, "notes": ["By symmetry, the optical modes are 9Ag + 9Bg, seen in Raman spectra alone; and 8Au + 7Bu, seen in infrared spectra alone.", "Only a few kinds of bond are examined in naming a mode's motion, so it may also stretch others.", "The lines are at their harmonic, transverse frequencies. Stability away from Γ wasn't calculated. Intensities are areas, averaged over directions and for a mole of the formula as it's written. A relative one has the largest as 100, and is null where symmetry forbids the line. Brackets give the direction of the field that is absorbed. Only the main shares of the kinetic energy are given.", "The values leave out spin–orbit coupling.", "The remaining notes are on the crystal's structure and ground state.", "Without spin–orbit coupling, the gap in r²SCAN of a compound of Pb, Bi or Po can be far wider than the real one, as it is in PbTe and Bi₂Te₃."], "structure": {"cell": {"a": 6.388, "b": 6.267, "c": 6.367, "beta": 111.98}, "sites": [["Bi", "4e", 0.1489, 0.1317, 0.3689], ["Ru", "4e", 0.3056, 0.52, 0.3053], ["S", "4e", 0.3571, 0.6352, 0.6742]], "relaxed_in": "r²SCAN", "starting_structure": "a guess, made by putting other elements into another crystal's structure, and relaxing or resizing it with learned potentials"}, "values": {"infrared_active_lines": 15, "strongest_line_cm-1": 299, "its_intensity_km_per_mol": 411, "total_intensity_km_per_mol": 1698, "highest_polar_longitudinal_frequency_cm-1": 392, "lines": [{"frequency_cm-1": 78, "symmetry": "Ag", "relative_intensity": null, "raman_active": true, "kinetic_energy": "Bi 93%"}, {"frequency_cm-1": 84, "symmetry": "Bg", "relative_intensity": null, "raman_active": true, "kinetic_energy": "Bi 89%"}, {"frequency_cm-1": 96, "symmetry": "Au (∥ b)", "relative_intensity": 1, "raman_active": false, "kinetic_energy": "Bi 89%"}, {"frequency_cm-1": 102, "symmetry": "Au (∥ b)", "relative_intensity": 5, "raman_active": false, "kinetic_energy": "Bi 86%"}, {"frequency_cm-1": 105, "symmetry": "Ag", "relative_intensity": null, "raman_active": true, "kinetic_energy": "Bi 92%"}, {"frequency_cm-1": 108, "symmetry": "Bg", "relative_intensity": null, "raman_active": true, "kinetic_energy": "Bi 91%"}, {"frequency_cm-1": 119, "symmetry": "Bu (⊥ b)", "relative_intensity": 7, "raman_active": false, "kinetic_energy": "Bi 92%"}, {"frequency_cm-1": 120, "symmetry": "Ag", "relative_intensity": null, "raman_active": true, "kinetic_energy": "Bi 93%"}, {"frequency_cm-1": 126, "symmetry": "Bg", "relative_intensity": null, "raman_active": true, "kinetic_energy": "Bi 82%, Ru 15%"}, {"frequency_cm-1": 152, "symmetry": "Bu (⊥ b)", "relative_intensity": 51, "raman_active": false, "kinetic_energy": "Ru 48%, Bi 42%"}, {"frequency_cm-1": 166, "symmetry": "Au (∥ b)", "relative_intensity": 39, "raman_active": false, "kinetic_energy": "Ru 56%, Bi 37%"}, {"frequency_cm-1": 173, "symmetry": "Bu (⊥ b)", "relative_intensity": 54, "raman_active": false, "kinetic_energy": "Ru 55%, Bi 39%"}, {"frequency_cm-1": 174, "symmetry": "Au (∥ b)", "relative_intensity": 0, "raman_active": false, "kinetic_energy": "Ru 86%"}, {"frequency_cm-1": 181, "symmetry": "Ag", "relative_intensity": null, "raman_active": true, "kinetic_energy": "Ru 73%, S 16%"}, {"frequency_cm-1": 183, "symmetry": "Bg", "relative_intensity": null, "raman_active": true, "kinetic_energy": "Ru 68%, Bi 20%"}, {"frequency_cm-1": 186, "symmetry": "Au (∥ b)", "relative_intensity": 9, "raman_active": false, "kinetic_energy": "Ru 78%, Bi 20%"}, {"frequency_cm-1": 187, "symmetry": "Ag", "relative_intensity": null, "raman_active": true, "kinetic_energy": "Ru 86%"}, {"frequency_cm-1": 190, "symmetry": "Bu (⊥ b)", "relative_intensity": 0, "raman_active": false, "kinetic_energy": "Ru 96%"}, {"frequency_cm-1": 194, "symmetry": "Bg", "relative_intensity": null, "raman_active": true, "kinetic_energy": "Ru 82%"}, {"frequency_cm-1": 242, "symmetry": "Ag", "relative_intensity": null, "raman_active": true, "kinetic_energy": "Ru 89%"}, {"frequency_cm-1": 244, "symmetry": "Bg", "relative_intensity": null, "raman_active": true, "kinetic_energy": "Ru 95%"}, {"frequency_cm-1": 284, "symmetry": "Ag", "relative_intensity": null, "raman_active": true, "kinetic_energy": "S 78%, Ru 21%", "motion": "stretches Ru–S"}, {"frequency_cm-1": 291, "symmetry": "Bg", "relative_intensity": null, "raman_active": true, "kinetic_energy": "S 81%, Ru 19%", "motion": "stretches Ru–S"}, {"frequency_cm-1": 293, "symmetry": "Ag", "relative_intensity": null, "raman_active": true, "kinetic_energy": "S 91%"}, {"frequency_cm-1": 294, "symmetry": "Au (∥ b)", "relative_intensity": 0, "raman_active": false, "kinetic_energy": "S 94%", "motion": "stretches Ru–S"}, {"frequency_cm-1": 299, "symmetry": "Bu (⊥ b)", "relative_intensity": 100, "raman_active": false, "kinetic_energy": "S 82%, Ru 18%", "motion": "stretches Ru–S"}, {"frequency_cm-1": 311, "symmetry": "Au (∥ b)", "relative_intensity": 48, "raman_active": false, "kinetic_energy": "S 89%"}, {"frequency_cm-1": 315, "symmetry": "Bu (⊥ b)", "relative_intensity": 15, "raman_active": false, "kinetic_energy": "S 96%"}, {"frequency_cm-1": 326, "symmetry": "Bg", "relative_intensity": null, "raman_active": true, "kinetic_energy": "S 92%"}, {"frequency_cm-1": 353, "symmetry": "Ag", "relative_intensity": null, "raman_active": true, "kinetic_energy": "S 95%", "motion": "stretches Ru–S"}, {"frequency_cm-1": 369, "symmetry": "Au (∥ b)", "relative_intensity": 20, "raman_active": false, "kinetic_energy": "S 84%, Ru 16%", "motion": "stretches Ru–S"}, {"frequency_cm-1": 379, "symmetry": "Bu (⊥ b)", "relative_intensity": 63, "raman_active": false, "kinetic_energy": "S 84%, Ru 15%", "motion": "stretches Ru–S"}, {"frequency_cm-1": 397, "symmetry": "Bg", "relative_intensity": null, "raman_active": true, "kinetic_energy": "S 97%", "motion": "stretches Ru–S"}]}, "ground_state": {"method": "r²SCAN", "program": "dft", "energy_above_hull_meV_per_atom": 0, "magnetic_order": "none"}, "notes_on_the_results": {"notes": ["The Born charges, as means over directions and each element's atoms, are 3.64 for Bi, −5.90 for Ru and 2.26 for S. A line's dipole needn't follow from the mean Born charges, since their principal values run from 1.84 to 2.81 for S."]}, "run_times": {"this_property": ["r²SCAN DFPT Γ-point phonons, permittivity and Born charges with their ground state (12 atoms, 180 k-points, 8×8×8 k-mesh for the density and further k-points of its own for the field's response): 3.5 min on 16 vCPUs (AMD EPYC)."]}}